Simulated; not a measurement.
{"formula": "K2SrCdBiSb", "space_group": "Pmc2_1", "property": "band gap", "method": {"name": "HSE06, without phonons or spin–orbit coupling, but for the values that name the coupling", "program": "dft", "known_error": "In our tests on 56 compounds of Tl, Pb or Bi, HSE06 without spin–orbit coupling missed the measured gap by 0.5 eV on average, and was usually too wide."}, "notes": ["The change that spin–orbit coupling makes to the gap is from HSE06 made self-consistent with it.", "The gap with the coupling is the one to compare with measurement.", "In our tests on 16 gaps under 4 eV, HSE06 with the coupling was 0.2 eV narrower than measured on average, and it can be 1 eV narrower in an ionic crystal.", "The remaining notes are on the crystal's structure and ground state.", "The ground state's two gaps alone don't show whether spin–orbit coupling has inverted the bands."], "caution": "Some of these results are doubtful; see the notes after them.", "structure": {"cell": {"a": 4.99, "b": 9.947, "c": 8.213}, "sites": [["K", "2a", 0, 0.1663, 0], ["K", "2b", 0.5, 0.0769, 0.3084], ["Sr", "2a", 0, 0.4554, 0.3415], ["Cd", "2b", 0.5, 0.327, 0.6892], ["Bi", "2a", 0, 0.1812, 0.5865], ["Sb", "2b", 0.5, 0.3918, 0.0564]], "relaxed_in": "r²SCAN+rVV10", "starting_structure": "a calculated one from the Open Quantum Materials Database"}, "values": {"band_gap_eV": 0.51, "gap_type": "direct", "valence_top_at": "Γ", "conduction_bottom_at": "Γ", "least_direct_gap_eV": 0.51, "band_gap_with_spin_orbit_eV": 0.16, "least_direct_gap_with_spin_orbit_eV": 0.16}, "ground_state": {"method": "r²SCAN+rVV10", "program": "dft", "energy_above_hull_meV_per_atom": 0, "band_gap_eV": 0.38, "band_gap_with_spin_orbit_eV": 0.05, "magnetic_order": "none"}, "notes_on_the_results": {"notes": ["In so narrow a gap the coupling may have inverted the bands, which this calculation doesn't check."]}, "run_times": {"this_property": ["HSE06 single point with band energies (12 atoms, 54 k-points, bands at 3 k-points): 28 s on 32 vCPUs (Intel Xeon).", "HSE06 single point with band energies, 2 runs (12 atoms): 25 s (8 k-points, bands at 2 k-points) and 39 s (45 k-points, bands at 3 k-points) on 16 vCPUs (Intel Xeon).", "HSE06+SOC single point (12 atoms, 45 k-points): 2.6 min on 32 vCPUs (Intel Xeon).", "HSE06+SOC single point with band energies, 2 runs (12 atoms, 45 k-points, bands at 7 k-points): 5.7 to 10 min each on 16 vCPUs (Intel Xeon).", "Together these used 6.2 vCPU-hours."]}}